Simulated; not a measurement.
{"formula": "Dy2OS2", "space_group": "P2_1/c", "property": "point defect", "of": {"defect": "O vacancy"}, "method": {"name": "DD-RSH-CAM supercell at one k-point, with the atoms held where r²SCAN left them after a search in PBEsol, and corrected for its size", "program": "VASP 6.6.1, with our DFT code for the band gap and the permittivities, and pydefect 0.10.1 for the correction", "known_error": "Seven anion vacancies' levels were 0.2 eV from measured ones on average."}, "notes": ["Charges from +2 to 0 were calculated, in a supercell of 60 atoms whose images lie 9.7 Å apart. There, at one mean-value k-point, away from Γ, VASP relaxed six defect structures with PBEsol, and then, with r²SCAN, the best at each charge that the defect held. A relaxation stops, often at its first step in the second functional, once it is predicted to gain under 4 meV more in the first or 8 meV in the second, and that gain is counted. One that runs out of steps may have up to 50 meV left. The size correction (after Kumagai and Oba) uses a static permittivity of 15.8 to 16.8 by axis.", "In our tests on nine oxides of Zn, Cd or main-group metals, DD-RSH-CAM's gap was always wider than the measured one, by 0.7 eV on average. So this gap may be too wide, and levels may lie nearer one edge or both than is given.", "The remaining notes are on the crystal's structure and ground state.", "Dy is calculated as trivalent, with its 4f electrons held in the core, so their moment and levels are left out. Its PAW file is pslibrary's, regenerated with an added f projector that was set by agreement with VASP.", "The gap in r²SCAN is usually too narrow, but the 4f levels that are left out, above all Pr's and Tb's, can really lie inside a wide gap, and make the real one narrower still."], "caution": "Some of these results are doubtful; see the notes after them.", "structure": {"cell": {"a": 8.256, "b": 6.879, "c": 6.849, "beta": 99.44}, "sites": [["Dy", "4e", 0.0763, 0.1434, 0.3218], ["Dy", "4e", 0.3613, 0.5539, 0.2497], ["O", "4e", 0.1166, 0.0871, 0.6498], ["S", "4e", 0.1801, 0.6344, 0.5754], ["S", "4e", 0.4236, 0.2229, 0.4697]], "relaxed_in": "r²SCAN", "starting_structure": "a measured one from the Crystallography Open Database"}, "values": {"host_band_gap_eV": 3.96, "stable_charges": [2, 1, 0], "further_charges_may_be_stable": true, "transition_levels": [{"charges": "+2/+1", "above_valence_band_eV": 2.06, "below_conduction_band_eV": 1.9}, {"charges": "+1/0", "above_valence_band_eV": 2.83, "below_conduction_band_eV": 1.13}]}, "ground_state": {"method": "r²SCAN", "program": "our DFT code", "energy_above_hull_meV_per_atom": 9, "magnetic_order_without_4f_moments": "none"}, "notes_on_the_results": {"notes": ["VASP then ran DD-RSH-CAM on three of the defect's structures and on the perfect cell, with the atoms held. Those are the states that were stable in r²SCAN or might become so, and the hybrid hasn't tested any other charge. The valence-band top is the perfect cell's highest level, moved by r²SCAN's step from its k-point to the true top, and the gap of 4.0 eV is DD-RSH-CAM's by our DFT code. The 4f electrons of Dy are held in the core, so any band edge, level or trapping that they would bring is left out. DD-RSH-CAM's share of exact exchange falls from 100% at short range to 17% at long range, which is the inverse of the crystal's electronic permittivity, and is half way between at 0.4 Å.", "As the Fermi level rises through the gap, the defect's charge goes from +2 to +1, then 0. (+2/+1) lies 2.06 eV above the valence-band top and 1.90 eV below the conduction-band bottom. (+1/0) lies 2.83 eV above the valence-band top and 1.13 eV below the conduction-band bottom. No negative state was found to be stable in the gap.", "Counting from the valence-band top, the study from r²SCAN's energies, in HSE06's gap of 3.5 eV, has (+2/+1) at 1.77 eV; (+1/0) at 2.61 eV. That puts (+2/+1) 1.78 eV and (+1/0) 0.93 eV below HSE06's conduction-band bottom.", "At a charge of +2, its 4 nearest Dy (at first 2.24 to 2.28 Å away) move about 0.25 Å outwards. At a charge of +1, with one unpaired electron and 86% of the atoms' spin on four Dy, its 4 nearest Dy (at first 2.24 to 2.28 Å away) move about 0.15 Å outwards. At a charge of 0, its 4 nearest Dy (at first 2.24 to 2.28 Å away) move about 0.05 Å outwards.", "No run was made at a negative charge, since the search stops where PBEsol shows no level of the defect's own for more electrons, so such a state isn't ruled out."]}, "run_times": {"this_property": ["Our DFT code, r²SCAN DFPT permittivity and Born charges with their ground state (20 atoms, 30 k-points, 288-point k-mesh for the field's response in a reduced basis): 7.2 min on 16 vCPUs (AMD EPYC).", "Our DFT code, RPA@r²SCAN dielectric matrix at one q-point with its ground state (20 atoms, 2 k-points, 1,601 empty bands, 150 eV screening cutoff): 56 s on 16 vCPUs (AMD EPYC).", "Our DFT code, DD-RSH-CAM single point (20 atoms, 30 k-points): 2.6 min on 16 vCPUs (AMD EPYC).", "Our DFT code, DD-RSH-CAM's screened stand-in single point with band energies (20 atoms, 30 k-points, bands at 1 k-point): 3.1 min on 16 vCPUs (AMD EPYC).", "Our DFT code, r²SCAN single point (20 atoms, 30 k-points): 12 s on 4 vCPUs (AMD EPYC).", "Our DFT code, HSE06 single point with band energies (20 atoms, 30 k-points, bands at 1 k-point): 2.5 min on 16 vCPUs (AMD EPYC).", "Our DFT code, r²SCAN single point with band energies (20 atoms, 54 k-points, bands at 4 k-points): 19 s on 4 vCPUs (AMD EPYC).", "Our DFT code, r²SCAN DFPT Γ-point phonons, permittivity and Born charges with their ground state (20 atoms, 30 k-points, 288-point k-mesh for the field's response in a reduced basis): 11 min on 16 vCPUs (AMD EPYC).", "pydefect, finite-size charge corrections, 8 runs: 2 to 3 s each on 4 vCPUs, summing to 19 s.", "Its runs, timed or not, include those on the perfect crystal, and the semilocal search for the defect's structures."]}}